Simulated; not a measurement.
{"formula": "RbKTcCl6", "space_group": "P-31c", "property": "band gap", "method": {"name": "HSE06, without phonons or spin–orbit coupling", "program": "dft", "known_error": "In our one test on a magnet of a 4d or 5d metal HSE06's gap was about 2 eV wider than the measured one, and in 44 magnetic insulators of 3d metals it missed by 0.7 eV on average."}, "notes": ["Whether the gap is direct is judged in the zone of the magnetic cell, which is twice as large as the crystal's primitive cell and folds its bands.", "Excitations within a partly filled d shell can absorb light far below this gap.", "The remaining notes are on the crystal's structure and ground state.", "r²SCAN+rVV10 can choose the wrong magnetic order, or give one to a crystal that really has none."], "structure": {"cell": {"a": 7.498, "c": 11.516}, "sites": [["Rb", "2b", 0, 0, 0], ["K", "2c", "1/3", "2/3", 0.25], ["Tc", "2d", "2/3", "1/3", 0.25], ["Cl", "12i", 0.0741, 0.4116, 0.6312]], "relaxed_in": "r²SCAN+rVV10", "starting_structure": "a calculated one from the Alexandria database"}, "values": {"band_gap_eV": 3.4, "gap_type": "indirect, but nearly direct", "least_direct_gap_eV": 3.42}, "ground_state": {"method": "r²SCAN+rVV10", "program": "dft", "energy_above_hull_meV_per_atom": 93, "band_gap_eV": 2.2, "magnetic_order": "antiferromagnetic"}, "notes_on_the_results": {"notes": ["The remaining notes are on the crystal's structure and ground state.", "The spins lie 7.2 Å or more apart and hardly couple, so they would be paramagnetic at all but the lowest temperatures."]}, "run_times": {"this_property": ["HSE06 single point with band energies (36 atoms, 4 k-points, bands at 7 k-points, spin-polarised): 3.6 min on 32 vCPUs (Intel Xeon)."]}}